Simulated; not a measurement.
{"formula": "BiFeOTe2", "space_group": "P1", "property": "magnetic ground state among collinear orders", "method": {"name": "r²SCAN", "program": "dft", "known_error": "On metals of V to Ni other than oxides and halides in our tests, it told rightly whether a magnet has a net moment or is an antiferromagnet in 82 of 96, made strong magnets' net moments 14% too large on average, and gave moments to 13 of 22 that have no magnetic order. Its competing phases and elements may have used one too. Put on one zero, their energies agreed within 0.13 meV per atom in nine of ten, but about one magnetic run in fifty ended in another state."}, "notes": ["The moments are spins alone, and a site's is that within a sphere whose radius is about 0.4 of its atom's shortest bond.", "A label such as Fe2 counts that element's sites, in the structure's order.", "The values with spin–orbit coupling rest on a further run, with no atom moved and the spins started along c. All the others leave it out.", "r²SCAN can give a metal moments that are too large, or that the real one lacks, and can choose the wrong order."], "caution": "Some of these results are doubtful; see the notes after them.", "structure": {"cell": {"a": 4.001, "b": 6.114, "c": 9.897, "alpha": 90.23, "beta": 90.04, "gamma": 106.41}, "sites": [["Bi", "1a", 0, 0, 0], ["Bi", "1a", 0.3997, 0.0055, 0.3227], ["Fe", "1a", 0.2135, 0.5037, 0.1602], ["Fe", "1a", 0.7047, 0.5032, 0.663], ["O", "1a", 0.0559, 0.1792, 0.1994], ["O", "1a", 0.3499, 0.8292, 0.122], ["Te", "1a", 0.1016, 0.2195, 0.608], ["Te", "1a", 0.3033, 0.7884, 0.7162], ["Te", "1a", 0.6359, 0.3912, 0.9458], ["Te", "1a", 0.7625, 0.6172, 0.3767]], "relaxed_in": "r²SCAN", "starting_structure": "a calculated one, made by putting other elements into a structure from the Materials Project or the Crystallography Open Database and relaxing it with the learned potential PET-OMat"}, "values": {"magnetic_order": "antiferromagnetic", "kind_of_order_is_decided_in_this_method": true, "net_moment_μB_per_formula_unit": 0.0, "site_moments_μB": {"Fe2": [3.06, -3.06], "Fe1": [3.14, -3.14], "O1": [0.05, -0.05], "O2": [0.06, -0.06], "Te4": [0.03, -0.03]}, "with_spin_orbit": {"sizes_of_spin_moments_μB": {"Fe": 3.09}}, "without_it_on_the_same_k_points": {"sizes_of_spin_moments_μB": {"Fe": 3.1}}, "list_of_orders": [{"order": "the ground state's order (spins opposed in all of the Fe–Fe pairs at 3.95 Å, half at 5.32 Å and half at 6.17 Å)", "energy_meV_per_magnetic_atom": -40}, {"order": "spins opposed in half of the Fe–Fe pairs at 3.95 Å, half at 5.32 Å and 1/4 at 6.17 Å", "energy_meV_per_magnetic_atom": -30}, {"order": "spins opposed in none of the Fe–Fe pairs at 3.95 Å, all at 5.32 Å and all at 6.17 Å", "energy_meV_per_magnetic_atom": -27}, {"order": "spins opposed in none of the Fe–Fe pairs at 3.95 Å, all at 5.32 Å and none at 6.17 Å", "energy_meV_per_magnetic_atom": -27}, {"order": "parallel spins", "energy_meV_per_magnetic_atom": 0}]}, "ground_state": {"method": "r²SCAN", "program": "dft", "energy_above_hull_meV_per_atom": 271}, "notes_on_the_results": {"notes": ["By their coarse meshes of k-points, the list's energies can be several meV off.", "The crystal's relaxation began in space group C2/m with 10 atoms in the primitive cell, and didn't keep that symmetry.", "Spins are opposed in all of the Fe1–Fe1 pairs at 4.00 Å and in all of the Fe2–Fe2 pairs at 4.00 Å. The spins form (100) layers 2.0 Å apart, two up and two down.", "This is the lowest state found from ten collinear starts. The list's distances and energies, per Fe, are from rougher runs with fewer k-points, on the structure to which parallel spins first relaxed. With the two compared states relaxed and with the full k-points, this state lies 38 meV per Fe below parallel spins. The list leaves out further states, from −17.5 up.", "Parallel spins gain 13.9 meV per Fe by a distortion that changes the crystal's symmetry, to which an opposed order led, and the comparison allows for that."]}}